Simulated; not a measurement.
{"formula": "Sr2ZrF8", "space_group": "C2/m", "property": "effective masses", "method": {"name": "r²SCAN without spin–orbit coupling or phonons, as the bare bands' conductivity masses, averaged over each edge's carriers at 300 K", "program": "The DFT code and BoltzTraP2 26.3.1"}, "notes": ["A carrier's mass is the harmonic mean over directions.", "The distance to the next band is the least at one k-point, among the states within 0.1 eV of the edge.", "A density-of-states mass gives the effective density of states at 300 K, and can lie under the conductivity mass where a band isn't parabolic.", "Values are capped at 50 mₑ. A heavier mass is only rough, and the interpolation's noise can make it far too light.", "Coordinates of k are in the reciprocal axes of the conventional cell.", "The remaining notes are on the crystal's structure and ground state.", "The gap of a halide in r²SCAN is typically 25 to 35% too narrow, by our tests."], "caution": "Some of these results are doubtful; see the notes after them.", "values": {"electron_mass_mₑ": 21, "electron_masses_by_direction_mₑ": {"along b": 7.2, "at 2° from c": "over 50", "at 2° from the normal to the bc plane": "over 50"}, "electron_density_of_states_mass_mₑ": 18, "effective_density_of_conduction_states_at_300_K_per_cm3": 1.9e+21, "conduction_bottom_at": "zone-boundary point k = (0, 0, 0.5)", "distance_to_the_next_conduction_band_eV": 0.14, "hole_mass_mₑ": 19, "hole_masses_by_direction_mₑ": {"along b": 12, "at 6° from the normal to the ab plane": 18, "at 6° from a": 50}, "hole_density_of_states_mass_mₑ": 22, "effective_density_of_valence_states_at_300_K_per_cm3": 2.6e+21, "valence_top_at": "Γ", "distance_to_the_next_valence_band_eV": 0.0}, "structure": {"cell": {"a": 15.618, "b": 3.863, "c": 5.097, "beta": 106.52}, "sites": [["Sr", "4i", 0.3292, 0, 0.3217], ["Zr", "2a", 0, 0, 0], ["F", "4i", 0.0889, 0, 0.3816], ["F", "4i", 0.1209, 0, 0.9194], ["F", "4i", 0.2718, 0, 0.7425], ["F", "4i", 0.4844, 0, 0.2061]], "relaxed_in": "r²SCAN", "starting_structure": "a calculated one from the Alexandria database"}, "ground_state": {"method": "r²SCAN", "program": "dft", "energy_above_hull_meV_per_atom": 66, "magnetic_order": "none"}, "notes_on_the_results": {"notes": ["Electrons, whose edge lies at the zone-boundary point k = (0, 0, 0.5): 7.24 mₑ along b, 160 at 2° from c and 1700 at 2° from the normal to the bc plane, with a harmonic mean of 20.7. Their density-of-states mass, with all bands and valleys, is 17.7 mₑ. At the edge's own wavevector, the next band lies 0.25 eV higher. Among the states within 0.1 eV of the edge, that vertical distance falls to about 0.14 eV.", "A check of the slopes at some points suggests that the interpolation makes the holes about 8% too heavy."], "on_the_method": {"known_error": "We have no test on bands as narrow as its electrons' and holes', whose masses depend strongly on the functional, and whose real carriers often hop as small polarons."}}, "run_times": {"this_property": ["r²SCAN single point with band energies, 2 runs (11 atoms, 72 k-points): 11 s (bands at 35 k-points) and 13 s (bands at 112 k-points) on 4 vCPUs (AMD EPYC).", "r²SCAN single point with band energies, 3 runs (11 atoms, 72 k-points): from 7 s (bands at 300 k-points) to 10 s (bands at 320 k-points) on 16 vCPUs (AMD EPYC), summing to 25 s.", "BoltzTraP2, band interpolation and Boltzmann transport (11 atoms, 9 bands, 407 irreducible k-points): 11 s on 4 vCPUs (AMD EPYC).", "Together these used 9.0 vCPU-minutes."]}}